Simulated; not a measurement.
{"site": "one of the stack's own In–O bonds", "place": "0.5 Å into the amorphous Al₂O₃ from interface 1, the upper cation-terminated (001) face of In₀.₅Ga₀.₅As under Al₂O₃", "stack": "Al₂O₃ on cation-terminated In₀.₅Ga₀.₅As(001)", "series": ["the reactions of one bond (at In101–O235, one of the stack's own In–O bonds) in a stack of Al₂O₃ on cation-terminated In₀.₅Ga₀.₅As(001), by the reagent", "the step X–Y + H₂O → X–OH + H–Y (X and Y are the bond's own atoms), at the bonds of one interface in a stack of Al₂O₃ on cation-terminated In₀.₅Ga₀.₅As(001), at interface 1, the upper cation-terminated (001) face of In₀.₅Ga₀.₅As under Al₂O₃"], "model": "The clean cell has 262 atoms and is 11.8 × 11.7 Å in the plane. It repeats 19 Å of In₀.₅Ga₀.₅As and 13 Å of amorphous Al₂O₃, with no vacuum. The cell is a periodic stack of 19 Å of In₀.₅Ga₀.₅As(001), at its own r²SCAN lattice in the plane, and 13 Å of amorphous Al₂O₃, of about 3.2 g/cm³. The alloy is ordered, with In and Ga in alternate planes that are normal to the interface. The channel's two faces have 19 In–O, 14 Ga–O and 2 Ga–H bonds. The film has just enough oxygen to close every shell. The learned potentials NEP89 and PET-MAD melted the film and cooled it over about 140 ps, with restraints that kept the faces' chosen bonds, the layers and a small dipole, and kept it from crystallising. It was chosen from several such quenches for a clean gap and a weak field in the channel, in r²SCAN. r²SCAN made and undid 12 defects in it, to let it settle, and relaxed its atoms and its period. A real interface has many local structures, and this is only one model. The disorder of so small a cell leaves a built-in field of about 0.5 V/nm in the film, in HSE06, which shifts its levels with depth.", "method": "Plane-wave PAW DFT in our DFT code, with waves that fade out about a cutoff of 510 eV and end at 561, the one k-point (¼, ¼, ¼) and 0.01 eV of Gaussian smearing. A model of springs sketched routes for this step, with its possible partners and the sides from which they meet. PET-MAD and another learned potential followed those, and proposed 3 routes. The meta-GGA r²SCAN took a single point at each one's top, and relaxed the ends of each, with all atoms free in a fixed lattice. It ran a climbing-image nudged elastic band of five inner images on 2 of them, and the one with about the lowest top is given, with a preference for the named bonds and for low ends. The screened hybrid HSE06 then relaxed that route's ends and band again. The values in the double range-separated hybrid HISS are single points on HSE06's structures. The values in r²SCAN+rVV10 and the GGA RPBE are single points on r²SCAN's structures. The periodic images of each stage's fitted dipole are removed by this study's own model of layered dielectrics. Every functional's start, top and end were solved with a search for lower electronic states. This is one step at one site of one model, and another mechanism can be lower. The energies have no vibrations, tunnelling or temperature.", "known_errors": "Against 10 measured activation energies of H₂'s reaction with dangling bonds and of the H's loss, with zero-point terms, HSE06 was 0.35 eV off on average (16% of their size). That missed our marks, but beat predicting no change between like cases. The others' mean misses were: HISS 0.36 eV (17%), r²SCAN 0.39 eV (18%). At the Si and Ge of a channel, its barriers counted from H₂ in the gas were on average 0.33 eV too low (21%), and its energies to free an H atom 0.48 eV too high (18%). Some of the measured barriers count from H₂ dissolved in the oxide, which could move that first error by 0.1 eV (6%) either way. Those are all in Si, SiGe, SiC or SiO₂, and no other material's, passivant's or step's energy was checked. In 162 cases drawn at random, a wider search from another seed found a top over 0.1 eV lower in r²SCAN for 11, by up to 1.05 eV (65% of its barrier). In 124 cases, VASP's r²SCAN barrier on the same structures differed by 0.01 eV on average (0.9%).", "notes": ["In r²SCAN another route's end, with the products placed otherwise, lies 1.94 eV under this one's, so the barrier from there is that much higher."], "conventions": "The reaction energy is the end's less the start's. Each is this route's own local minimum, with the reactants or the products side by side, and their lowest form can lie well under it. Atoms keep their numbers in the clean stack, but for added ones and the site's own H, which follow those, and z runs across the layers. Each near atom is given in one periodic image, so a bond may cross the cell's edge. An IAO charge is an atom's charge in our DFT code's intrinsic atomic orbitals.", "bonds_in_HSE06": {"broken": ["O263–H265"], "formed": ["In101–O263", "O235–H265"]}, "reverse_barrier_eV": {"HSE06": 0.7, "HISS": 0.74, "r²SCAN": 0.66, "r²SCAN+rVV10": 0.65, "RPBE": 0.59}, "eV over the neutral site alone and H₂O in the gas": {"start": {"HSE06": 0.62, "HISS": 0.62, "r²SCAN": 0.35, "r²SCAN+rVV10": 0.12, "RPBE": 1.09}, "top": {"HSE06": 1.09, "HISS": 1.09, "r²SCAN": 0.82, "r²SCAN+rVV10": 0.59, "RPBE": 1.55}, "end": {"HSE06": 0.4, "HISS": 0.35, "r²SCAN": 0.16, "r²SCAN+rVV10": -0.06, "RPBE": 0.96}}, "agreement_of_the_functionals": {"spread_of_the_barrier": "0.01 eV, or 2% of HSE06's barrier", "all_give_the_reaction_energy_one_sign": true}, "paths": {"HSE06": {"distance_along_it_angstrom": [0.0, 0.74, 1.56, 2.02, 2.55, 2.96, 3.43], "uncorrected_energy_eV": [0.0, 0.23, 0.47, 0.32, 0.0, -0.15, -0.22], "lengths_angstrom": {"In101–O263": [2.78, 2.81, 2.85, 2.78, 2.66, 2.54, 2.41], "O235–H265": [2.85, 2.57, 2.02, 1.65, 1.35, 1.09, 1.02], "O263–H265": [0.97, 0.97, 0.96, 0.99, 1.07, 1.31, 1.48]}}, "r²SCAN": {"distance_along_it_angstrom": [0.0, 0.73, 1.58, 2.11, 2.56, 3.04, 3.46], "uncorrected_energy_eV": [0.0, 0.22, 0.47, 0.27, 0.02, -0.15, -0.19], "lengths_angstrom": {"In101–O263": [2.79, 2.84, 2.88, 2.78, 2.67, 2.51, 2.42], "O235–H265": [2.84, 2.56, 2.01, 1.58, 1.33, 1.07, 1.03], "O263–H265": [0.97, 0.97, 0.97, 1.0, 1.09, 1.36, 1.47]}}}, "hydrogen's_vibrations_in_r²SCAN": {"moving_atoms_with_all_others_held": ["H265"], "harmonic_modes_per_cm": {"start": [703, 1061, 3498], "top": [713, 877, 3568], "end": [964, 1427, 2409]}, "note": "The top's unstable mode needs atoms that are held here, so it isn't among these, and the top's zero-point term keeps a mode too many.", "zero_point_energy_to_add_eV": {"barrier": {"H": -0.006, "D": -0.005}, "reverse_barrier": {"H": 0.022, "D": 0.016}, "reaction_energy": {"H": -0.029, "D": -0.02}}}, "electrons_in_HSE06": {"gap of In₀.₅Ga₀.₅As, eV": 0.52, "start": {"iao_charges": {"O263": -0.66, "H264": 0.37, "H265": 0.39, "In101": 0.86, "O235": -0.92}}, "top": {"iao_charges": {"O263": -0.62, "H264": 0.39, "H265": 0.37, "In101": 0.87, "O235": -0.95}}, "end": {"iao_charges": {"O263": -0.74, "H264": 0.35, "H265": 0.37, "In101": 0.88, "O235": -0.81}}}, "ends_in_HSE06": {"start": [{"atom": "O263", "bonds_angstrom": {"H265": 0.968, "H264": 1.031, "Ga100": 2.122}, "bond_angles_degrees": [95.6, 103.5, 106.6]}, {"atom": "H264", "bonds_angstrom": {"O263": 1.031}}, {"atom": "H265", "bonds_angstrom": {"O263": 0.968}}, {"atom": "In101", "bonds_angstrom": {"O108": 2.118, "O113": 2.242, "As90": 2.662, "As95": 2.805}, "bond_angles_degrees": [90.2, 92.7, 95.1, 113.9, 133.0, 136.5]}, {"atom": "O235", "bonds_angstrom": {"Al177": 1.761, "Al180": 1.8}, "bond_angles_degrees": [165.5]}], "end": [{"atom": "O263", "bonds_angstrom": {"H264": 0.962, "Ga100": 2.009, "In101": 2.414}, "bond_angles_degrees": [95.8, 106.8, 151.3]}, {"atom": "H264", "bonds_angstrom": {"O263": 0.962}}, {"atom": "H265", "bonds_angstrom": {"O235": 1.022}}, {"atom": "In101", "bonds_angstrom": {"O113": 2.192, "O108": 2.211, "O263": 2.414, "As90": 2.603, "As95": 2.828}}, {"atom": "O235", "bonds_angstrom": {"H265": 1.022, "Al177": 1.851, "Al180": 1.917}, "bond_angles_degrees": [87.7, 100.2, 169.1]}]}, "near_atoms_in_HSE06_angstrom": {"start": {"H265": [-0.55, 0.54, -0.67], "O263": [-0.07, -0.29, -0.83], "H264": [0.39, -0.54, 0.06], "O235": [0.84, -0.67, 1.5], "Al180": [-0.71, 0.16, 1.92], "O113": [-0.24, 1.78, 1.28], "O112": [-2.04, -0.49, 0.88], "In101": [1.45, 1.95, -0.19], "Ga100": [-1.8, -1.52, -0.85], "Al177": [2.45, -1.37, 1.51], "O106": [2.6, -2.43, 0.08], "As95": [2.77, 0.24, -1.98], "As90": [-0.25, 2.8, -2.06], "As92": [-0.28, -3.12, -1.94], "As91": [-3.14, 0.09, -2.07], "In87": [1.24, -1.45, -3.3], "O211": [-1.52, 0.0, 3.57], "Al210": [-0.3, 3.35, 2.28], "O116": [3.97, -0.46, 0.9], "Ga82": [-1.67, 1.4, -3.54], "Ga104": [4.0, -1.45, -0.76], "O108": [3.22, 2.77, 0.63], "O167": [1.59, 3.33, 2.59], "O110": [-0.37, 4.45, 0.65], "O173": [2.53, -2.46, 2.92], "O149": [2.65, 1.3, 3.61], "Al241": [3.34, 2.62, 2.46]}, "top, those over 0.1 Å from the start": {"H265": [0.0, 0.0, 0.0], "O263": [0.09, -0.47, -0.84], "H264": [0.8, -1.11, -0.61], "O235": [0.87, -0.58, 1.73], "O106": [2.42, -2.29, 0.03], "In87": [1.27, -1.47, -3.4]}, "end, those over 0.1 Å from the start": {"H265": [0.63, -0.75, 0.66], "O263": [0.04, -0.3, -0.62], "H264": [0.65, -0.67, -1.26], "O235": [0.87, -0.74, 1.66], "In101": [1.25, 1.76, -0.27], "Ga100": [-1.68, -1.32, -0.8], "Al177": [2.59, -1.42, 1.57], "As95": [2.77, 0.18, -2.06], "In87": [1.31, -1.54, -3.48], "O108": [3.07, 2.65, 0.6]}}, "other_routes_in_r²SCAN": ["Its top lies 0.47 eV under the given one's, and in it O263–H265 doesn't change as named and O235–H265 doesn't change as named."], "run_times": ["r²SCAN relaxation in our DFT code (262 atoms): 176 s on 16 vCPUs (AMD EPYC).", "r²SCAN single point with a search for lower states in our DFT code, 4 runs (262 to 265 atoms): 114 to 218 s each on 32 vCPUs (AMD EPYC, Intel Xeon).", "sketches of the reaction's routes from a model of springs: 3 s on 2 vCPUs (AMD EPYC).", "searches for saddles and their ends with a learned potential, and not DFT (265 atoms): 26 s on one shared H100.", "r²SCAN single point in our DFT code, 3 runs (265 atoms): 122 to 163 s each on 16 vCPUs (AMD EPYC 9755, Intel Xeon, Intel Xeon 6975P-C).", "r²SCAN relaxation of a reaction's end in our DFT code, 6 runs (265 atoms): 213 to 463 s each on 16 vCPUs (AMD EPYC, Intel Xeon, Intel Xeon 6975P-C).", "search of the reaction's routes with the learned potential PET-MAD (265 atoms): 1,347 s on 16 vCPUs (AMD EPYC).", "r²SCAN elastic band in our DFT code, 2 runs (265 atoms): 617 to 1,187 s each on 32 vCPUs (AMD EPYC, Intel Xeon).", "HSE06 relaxation in our DFT code (262 atoms): 330 s on 32 vCPUs (AMD EPYC).", "HSE06 single point with a search for lower states in our DFT code (262 atoms): 55 s on one H200.", "HSE06 relaxation of a reaction's end in our DFT code, 2 runs (265 atoms): 247 to 511 s each on 32 vCPUs (AMD EPYC, Intel Xeon).", "HSE06 elastic band in our DFT code (265 atoms): 107 s on one H100.", "HSE06 single point with a search for lower states in our DFT code, 3 runs (265 atoms): 54 to 69 s each on one H100.", "HISS single point with a search for lower states in our DFT code, 4 runs (262 to 265 atoms): 69 to 74 s each on one H100.", "RPBE single point with a search for lower states in our DFT code, 4 runs (262 to 265 atoms): 92 to 214 s each on 32 vCPUs (AMD EPYC, Intel Xeon).", "r²SCAN+rVV10 single point with a search for lower states in our DFT code, 4 runs (262 to 265 atoms): 99 to 253 s each on 32 vCPUs (AMD EPYC, Intel Xeon).", "r²SCAN displacements of hydrogen in our DFT code, 3 runs (265 atoms): 219 to 430 s each on 16 vCPUs (AMD EPYC, Intel Xeon, Intel Xeon 6975P-C)."]}